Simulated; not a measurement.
{"formula": "UP2S7", "space_group": "Fddd", "property": "band gap", "method": {"name": "HSE06, without phonons or spin–orbit coupling", "program": "dft", "known_error": "We have no test on such magnets, and in our tests on four magnetic dioxides of actinides HSE06 missed the measured gap by 0.3 eV on average."}, "notes": ["The least direct gap is taken within one spin.", "Spin–orbit coupling, which is left out, splits a partly filled f shell, and may change this gap markedly.", "Coordinates of k are in the reciprocal axes of the conventional cell.", "The remaining notes are on the crystal's structure and ground state.", "A partly filled 5f shell has several states in r²SCAN, and a calculation can end in one that is up to 0.1 eV per atom above the lowest, with another gap and another ranking of the magnetic orders.", "The ground state's moments on uranium are the spins alone, without the orbital moments that spin–orbit coupling brings. The real moments on uranium, and their order, may be quite different, or they may vanish.", "r²SCAN puts the filled 5f levels of uranium too high and the empty ones too low, so the real gap may be much wider than r²SCAN's.", "r²SCAN+rVV10 can choose the wrong magnetic order, or give one to a crystal that really has none."], "caution": "The crystal's structure or ground state is in some doubt; see the notes after the results.", "structure": {"origin_choice": 2, "cell": {"a": 8.973, "b": 15.101, "c": 30.355}, "sites": [["U", "16g", 0.125, 0.125, 0.0137], ["P", "32h", 0.1166, 0.3188, 0.0692], ["S", "16f", 0.125, 0.4027, 0.125], ["S", "32h", 0.0352, 0.2773, 0.4232], ["S", "32h", 0.0662, 0.0063, 0.9431], ["S", "32h", 0.0879, 0.3427, 0.73]], "relaxed_in": "r²SCAN+rVV10", "starting_structure": "a measured one from the Crystallography Open Database"}, "values": {"band_gap_eV": 2.46, "gap_type": "indirect", "valence_top_at": "Γ", "conduction_bottom_at": "zone-boundary point k = (0, 1, 1)", "least_direct_gap_eV": 2.51, "least_direct_gap_at": "Γ", "band_gap_with_spin_orbit_eV": null}, "ground_state": {"method": "r²SCAN+rVV10", "program": "dft", "energy_above_hull_meV_per_atom": 0, "band_gap_eV": 0.69, "band_gap_with_spin_orbit_eV": 0.53, "magnetic_order": "ferromagnetic", "kind_of_order_is_decided_in_this_method": false}, "notes_on_the_results": {"notes": ["Both edges belong to the majority spin.", "HSE06 with spin–orbit coupling isn't set up here for magnets. The change that the coupling makes in r²SCAN+rVV10 would leave a gap of 2.30 eV, but what it does to this partly filled shell there needn't hold in HSE06.", "The remaining notes are on the crystal's structure and ground state.", "The magnetic order is undecided, since the lowest states are too close to rank with confidence.", "The gap depends on the order: in r²SCAN+rVV10 and on the same k-points, another state, with opposed spins and no net moment, has a gap that is 0.07 eV wider.", "The ground state's band edges weren't searched for again with spin–orbit coupling, so its gap with that may be too wide."]}, "run_times": {"this_property": ["HSE06 single point with band energies, 2 runs (40 atoms, 9 k-points, bands at 4 k-points, spin-polarised): 13 to 16 min each on 32 vCPUs (AMD EPYC).", "PBEsol+U single point, 2 runs (40 atoms, 3 k-points, spin-polarised): 27 to 81 s each on 4 vCPUs (AMD EPYC).", "PBEsol+U search for the lowest filling of the orbitals (40 atoms, 3 k-points, spin-polarised, light settings): 4.3 min on 4 vCPUs (AMD EPYC).", "Together these used 16 vCPU-hours."]}}